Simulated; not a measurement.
{"formula": "Au4SnP10", "space_group": "R3m", "property": "optical response and colour of a metal", "method": {"name": "r²SCAN", "program": "dft", "known_error": "In our tests on 21 metals, its reflectance near 633 nm missed the measured one by 4 percentage points in the median, but by 19 to 28 in copper, TiN and AuAl₂, and in an earlier test by 38 in VN."}, "notes": ["The spectrum is that of independent particles, without local fields or spin–orbit coupling. The free electrons' damping isn't calculated, but taken as 0.1 eV. The transitions between bands are smeared by 0.1 eV, and their lifetimes, which would smooth peaks and dips, are left out.", "A reflectance is a flat surface's at normal incidence, and the colour is that of its mirror reflection in daylight. They and ε are means over polarisations. The film is free-standing and has that mean ε, and the sunlight is AM1.5G. The sphere is far smaller than the wavelength, and a value for a range is a mean over photon energy. The dip is the lowest clear local minimum from 390 to 750 nm, and its place is only rough.", "r²SCAN puts the filled d bands of Au too high, so any transitions from them begin too low, in a true metal by some tenths of an eV."], "caution": "Some of these results are doubtful; see the notes after them.", "structure": {"cell": {"a": 7.433, "c": 18.408}, "sites": [["Au", "3a", 0, 0, 0], ["Au", "9b", 0.143, 0.857, 0.4637], ["Sn", "3a", 0, 0, 0.58], ["P", "3a", 0, 0, 0.1301], ["P", "9b", 0.1575, 0.8425, 0.3315], ["P", "9b", 0.1734, 0.8266, 0.8351], ["P", "9b", 0.1739, 0.8261, 0.9541]], "relaxed_in": "r²SCAN", "starting_structure": "a calculated one, made by putting other elements into a structure from the Materials Project or the Crystallography Open Database and relaxing it with the learned potential PET-OMat"}, "values": {"unscreened_plasma_energy_of_free_electrons_eV": null, "polarisation_of_plasmon_and_onset": "none, as they are those of the mean ε", "lowest_plasmon_eV": null, "interband_onset_eV": 0.96, "reflectance_percent": {"450 nm": 45, "550 nm": 46, "633 nm": 43, "650 nm": 41}, "permittivity_at_633_nm": {"ε1": 20, "ε2": 9.2}, "dip_in_reflectance": {"wavelength_nm": 670, "reflectance_percent": 40}, "interband_ε2": {"0.5 eV": 0.05, "0.75 eV": 0.27, "1 eV": 1.7, "1.25 eV": 6.3, "1.5 eV": 9.9, "2 eV": 10, "3 eV": 17, "5 eV": 12}, "colour_CIELAB": {"L*": 73, "a*": -1, "b*": 0, "C*": 1}, "sunlight_absorbed_by_an_opaque_piece_percent": 57, "daylight_through_a_10_nm_film_percent": 26, "width_of_hyperbolic_range_eV": 0.0, "absorption_of_a_small_sphere_in_water_um2_per_um3": {"400 to 700 nm": 6.4, "700 to 1350 nm": 1.8}, "mean_interband_ε2_from_800_to_2500_nm": 3.5}, "ground_state": {"method": "r²SCAN", "program": "dft", "energy_above_hull_meV_per_atom": 1, "magnetic_order": "none"}, "notes_on_the_results": {"notes": ["In this method it is a semimetal, whose few free carriers depend on how the Fermi level is smeared. Their plasma energy comes out about 1.0 eV (1.0 across c and 0.9 along c), which is too rough to count as a value, and the plasmon gets none either.", "Up to 8 eV, the mean ε₂ of the transitions between bands has local peaks of 14 at 1.6 eV and 22 at 3.6 eV. It first reaches 1 at 0.96 eV.", "At 633 nm, depending on the polarisation, it reflects 42% across c and 44% along c, a contrast of 2 points.", "Between 0.5 and 5 eV, a small sphere of it in water absorbs with its most prominent peak at 1.75 eV, where its cross-section for each volume is 4.4 μm² per μm³ and ε is 14 + 11i for the polarisation that absorbs most. By 5 eV that cross-section has risen further, to 46. The sphere's plasmon needs ε₁ near −3.5 and a small ε₂."]}, "run_times": {"this_property": ["r²SCAN single point with independent-particle optics (15 atoms, 6×6×6 k-mesh, 85 empty bands): 42 min on 4 vCPUs (AMD EPYC)."]}}